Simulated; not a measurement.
{"formula": "RbNiSnS3", "space_group": "P2_1/m", "property": "magnetic ground state among collinear orders", "method": {"name": "r²SCAN+rVV10", "program": "dft", "known_error": "On metals of V to Ni other than oxides and halides in our tests, it told rightly whether a magnet has a net moment or is an antiferromagnet in 82 of 96, made strong magnets' net moments 14% too large on average, and gave moments to 13 of 22 that have no magnetic order. Its competing phases and elements may have used any of our builds. Put on one zero, their energies agreed within 0.13 meV per atom in nine of ten, but about one magnetic run in fifty ended in another state."}, "notes": ["The moments are spins alone, and a site's is that within a sphere whose radius is about 0.4 of its atom's shortest bond.", "A label such as S1 counts that element's sites, in the structure's order.", "The values with spin–orbit coupling rest on a further run, with no atom moved and the spins started along c. All the others leave it out.", "Plain r²SCAN's moments in the antiferromagnetic metals that we tested were about right where the measured ones are large, but 1 to 2 μB too high where those are about 2 μB or less. Plain r²SCAN also gives moments, small or large, to many metals that have no magnetic order."], "caution": "Some of these results are doubtful; see the notes after them.", "values": {"magnetic_order": "antiferromagnetic", "kind_of_order_is_decided_in_this_method": true, "net_moment_μB_per_formula_unit": 0.0, "site_moments_μB": {"Ni": [0.8, -0.8, 0.74, -0.74], "Sn": [0.03, -0.03], "S1": [0.04, -0.04], "S3": [0.11, -0.11, 0.02, -0.02]}, "with_spin_orbit": {"sizes_of_spin_moments_μB": {"Ni": 0.77}}, "without_it_on_the_same_k_points": {"sizes_of_spin_moments_μB": {"Ni": 0.77}}, "list_of_orders": [{"order": "parallel spins", "energy_meV_per_magnetic_atom": 0}, {"order": "spins opposed in none of the Ni–Ni pairs at 2.50 Å, none at 8.15 Å and all at 8.51 Å", "energy_meV_per_magnetic_atom": 0.3}, {"order": "spins opposed in none of the Ni–Ni pairs at 2.50 Å, all at 8.15 Å and none at 8.51 Å", "energy_meV_per_magnetic_atom": 0.8}, {"order": "the ground state's order (spins opposed in 1/4 of the Ni–Ni pairs at 2.50 Å, 3/4 at 8.15 Å and 1/4 at 8.51 Å)", "energy_meV_per_magnetic_atom": 1.1}, {"order": "spins opposed in all of the Ni–Ni pairs at 2.50 Å, all at 8.15 Å and all at 8.51 Å", "energy_meV_per_magnetic_atom": 39}]}, "structure": {"cell": {"a": 8.921, "b": 3.859, "c": 8.943, "beta": 109.43}, "sites": [["Rb", "2e", 0.2013, 0.25, 0.2484], ["Ni", "2e", 0.0694, 0.25, 0.578], ["Sn", "2e", 0.6703, 0.25, 0.1435], ["S", "2e", 0.1307, 0.25, 0.8507], ["S", "2e", 0.5346, 0.25, 0.843], ["S", "2e", 0.8063, 0.25, 0.4447]], "relaxed_in": "r²SCAN+rVV10", "starting_structure": "a calculated one from the Alexandria database"}, "ground_state": {"method": "r²SCAN+rVV10", "program": "dft", "energy_above_hull_meV_per_atom": 66}, "notes_on_the_results": {"notes": ["By their coarse meshes of k-points, the list's energies can be several meV off.", "Spins are opposed in 1/4 of the Ni–Ni pairs at 2.46 Å. The spins form (112) layers 2.5 Å apart, two up and two down.", "This is the lowest state found from 11 collinear starts. The list's distances and energies, per Ni, are from rougher runs with fewer k-points, on the structure to which parallel spins first relaxed. With the two compared states relaxed and with the full k-points, this state lies 8.4 meV per Ni below parallel spins. The list leaves out further states, from +1.1 up.", "Parallel spins gain 6.7 meV per Ni by a distortion that changes the crystal's symmetry, to which an opposed order led, and the comparison allows for that.", "In its magnetic order, a distortion shifts atoms by up to 0.06 Å, which is averaged out in the structure that is given. Before that averaging, half of Ni has 4 S (2 at 2.27, 1 at 2.29 and 1 at 2.30 Å) and half has 4 S (1 at 2.24, 2 at 2.26 and 1 at 2.33 Å).", "The ground state's bands, in r²SCAN+rVV10, touch or overlap only slightly, and that functional can close a real gap."]}}